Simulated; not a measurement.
{"property": "XPS core-level shifts at a defect", "host": "monoclinic HfO₂", "formula": "HfO2", "space_group": "P2_1/c", "defect": "Al on a site of Hf next to an interstitial Cu", "symbol": "Al_Hf–Cu_i(-2)", "charge": -2, "series": ["Core-level shifts of Al in monoclinic HfO₂", "Core-level shifts of Cu in monoclinic HfO₂", "Core-level shifts of the host's atoms around a guest on a site of Hf next to an interstitial Cu in monoclinic HfO₂"], "method": "Every value is calculated by DFT, and not measured, in the plane-wave PAW program VASP 6.6.1. The cell has 144 sites, on a lattice from r²SCAN in our DFT code, with one mean-value k-point, a cutoff of 410 eV, a finer grid for the density than usual and the PAW files Al_GW, Cu, Hf_sv_GW and O. The start is the lowest state of this charge in an earlier search of many sites, shapes and spins, in r²SCAN and HSE06. Its relaxation is in the meta-GGA r²SCAN, as a closed shell. That state's bonds, charges and core levels are used to choose at most three atoms, within 5.5 Å of the defect. On that structure, r²SCAN, the screened hybrid HSE06 and the GGA PBEsol give each one's binding energy as the difference of two total energies (ΔSCF), without and with a whole core hole. Its electron leaves the cell, the valence electrons relax, and the atoms and the other core electrons are held. The hole has no spin, and there is no spin–orbit coupling. Such an energy holds a constant of the PAW file, so only its shift is given, from a reference in the same supercell. Our own code aligns each cell with the perfect one by its far atoms' core levels, and takes out the potential of a charged defect's images, as Kumagai and Oba's point charges (Phys. Rev. B 89, 195205) in the crystal's calculated static permittivity. Bader charges are from critic2, with the smooth valence density summed in the whole density's basins, so they can differ from all-electron ones. The warm-ups start from neutral atoms' density, which in a charged cell draws a harmless warning from VASP's mixer (BRMIX).", "definitions": "A positive shift is to a higher binding energy. It's that between two peaks of one sample, with one Fermi level, in the limit of few defects. A defect that moves the Fermi level also moves all the peaks together, which isn't counted. A charged defect's own potential is counted, with no screening by free carriers or by a nearby defect of the other sign. The initial-state part is from the Kohn–Sham core level in the ground state, and the screening part is the rest, which is negative where the electrons screen the hole better than at the reference. The final state is the one that an SCF with a closed shell reached, and there are no satellites, widths or intensities. Few atoms lie beside a dilute defect, so a shift doesn't show that its peak could be seen. A small v is a vacancy.", "lab_check": "This method missed its lab check, whose mark was a mean miss of 25%. On 36 shifts of a host's atom with one or two known bonds changed, r²SCAN's mean miss was 0.63 eV, or 56% of the measured shifts' mean size (59% in HSE06 and 52% in PBEsol). Of the 34 that were measured at 0.3 eV or more, it gave 33 the right sign and 1 almost no shift, but it gave the smaller shift of Si–H in silicon the wrong sign. All are lines of O, C, Si, Ge or As, so no metal's line was checked, and none was measured at a lone defect in a bulk crystal. They are of the same bond at a surface, at an interface or in a film, where its strain, screening and charge differ. Our shift was too large in 13 of the 14 where our defect was charged (mostly O–H), and too small in 15 of the 22 where it was neutral. On 6 shifts between two forms of a guest, mostly in heavily doped or implanted samples, r²SCAN's mean miss was 2.55 eV (89%), with every sign right. Most of that miss is from two shifts in SiO₂ between forms of opposite charge, which it made about 2.5 times too large.", "known_error": "In our tests in r²SCAN, a cell about twice as large moved 35 shifts at 16 charged defects by a mean 0.02 eV (1.5% of their mean size) and at most 0.08, and 12 shifts at 6 neutral ones by a mean 0.04 eV (6%) and at most 0.15, at a deep defect in silicon. A cutoff of 600 eV with harder PAW files for the light elements moved 20 shifts by a mean 0.01 eV (0.7%). Like atoms' core levels in the perfect cells differ by up to 0.04 eV, and mostly by under 0.01, so a shift of under 0.1 eV means little. Searching 61 defects again, with three times the random moves, found a lower state at 7 of their 183 stable charges (4%).", "notes": ["In our tests on a few gas molecules, the frozen core of this PAW file for Al put two Al 2p shifts a mean 0.15 eV (12%) off all-electron ΔSCF's in PySCF."], "lines": [{"line": "Al 2p", "atom": "Al1", "which": "the defect's own Al", "neighbours_in_r²SCAN": "5 O at 1.86 to 1.99 Å and 1 Cu at 2.56 Å", "Bader_charge_in_r²SCAN_e": 2.51, "against": "the line of Al_Hf(-1) in the same crystal", "shift_eV": {"r²SCAN": -0.21, "HSE06": -0.2, "PBEsol": -0.21}, "agreement_between_methods": "The three methods agree on the sign. They span 0.01 eV, or 5% of their mean size.", "parts_in_r²SCAN_eV": {"initial_state": -0.14, "screening": -0.07}, "alignment_and_images_included_in_r²SCAN_eV": -0.06, "reference_sites_in_r²SCAN": [{"neighbours": "6 O at 1.85 to 2.12 Å", "Bader_charge_e": 2.53}]}, {"line": "Cu 2p", "atom": "Cu2", "which": "the defect's own Cu", "neighbours_in_r²SCAN": "3 O at 1.93 to 2.51 Å, 1 Al at 2.56 Å and 3 Hf at 2.56 to 2.75 Å", "Bader_charge_in_r²SCAN_e": -0.03, "against": "the line of Cu_Hf(-3) in the same crystal", "shift_eV": {"r²SCAN": 1.88, "HSE06": 1.83, "PBEsol": 1.76}, "agreement_between_methods": "The three methods agree on the sign. They span 0.12 eV, or 7% of their mean size.", "parts_in_r²SCAN_eV": {"initial_state": 2.57, "screening": -0.69}, "alignment_and_images_included_in_r²SCAN_eV": 0.31, "reference_sites_in_r²SCAN": [{"neighbours": "4 O at 1.96 to 2.48 Å", "Bader_charge_e": 0.78}]}, {"line": "O 1s", "atom": "O4", "which": "the O whose bonds the defect changes most, or one of several such, which is on or near a site of its own, 1.9 Å from the nearest part of the defect", "neighbours_in_r²SCAN": "1 Al at 1.87 Å, 1 Cu at 2.01 Å and 2 Hf at 2.13 to 2.16 Å", "Bader_charge_in_r²SCAN_e": -1.39, "against": "the line of O on the same kind of site in the perfect crystal", "shift_eV": {"r²SCAN": -0.6, "HSE06": -0.64, "PBEsol": -0.52}, "shift_from_the_mean_line_of_all_its_sites_eV": {"r²SCAN": -0.84, "HSE06": -0.9, "PBEsol": -0.76}, "agreement_between_methods": "The three methods agree on the sign. They span 0.12 eV, or 20% of their mean size.", "parts_in_r²SCAN_eV": {"initial_state": -0.37, "screening": -0.23}, "alignment_and_images_included_in_r²SCAN_eV": -0.33, "reference_sites_in_r²SCAN": [{"share": 0.5, "neighbours": "4 Hf at 2.14 to 2.25 Å", "Bader_charge_e": -1.36, "shift_from_the_mean_eV": 0.24}, {"is_this_atom's": true, "share": 0.5, "neighbours": "3 Hf at 2.04 to 2.14 Å", "Bader_charge_e": -1.3, "shift_from_the_mean_eV": -0.24}]}], "structure_in_r²SCAN": {"shape": "One Al lies 0.52 Å from a 7-fold site of Hf, with 5 O at 1.86 to 1.99 Å and 1 Cu at 2.56 Å. One Cu lies between the sites, with 3 O at 1.93 to 2.51 Å, 1 Al at 2.56 Å and 3 Hf at 2.56 to 2.75 Å. Those two atoms are 2.56 Å apart.", "largest_force_eV_per_Å": 0.03, "triplet_above_the_closed_shell_at_this_structure_and_k_point_eV": 1.55, "nearest_and_most_shifted_atoms": {"columns": "atom, x, y and z (Å from the defect's middle), Bader charge (e), and initial-state shift (eV; Al 2p, Cu 2p, Hf 4f and O 1s) from its own site in the perfect crystal, or for one of the defect's own atoms from its reference", "rows": ["Al1 1.128 -0.139 -0.591 +2.51 -0.14", "Cu2 -1.128 0.140 0.591 -0.03 +2.57", "O3 2.152 -1.411 -1.473 -1.44 -0.28", "O4 -0.399 -1.203 -0.719 -1.39 -0.37", "O5 0.313 0.725 -2.083 -1.39 -0.45", "O6 -0.048 1.739 0.474 -1.31 -0.29", "O7 2.515 1.149 -1.069 -1.45 -0.49", "O8 1.701 -1.106 1.055 -1.45 -0.53", "O9 -3.114 1.349 1.524 -1.35 -0.49", "O10 -2.488 1.322 -1.194 -1.37 -0.31", "Hf11 -2.341 -0.246 2.807 +2.46 -0.86", "Hf12 -1.877 -2.325 0.334 +2.46 -0.75", "O13 -1.226 -1.941 2.307 -1.30 -0.34", "O14 -0.604 0.840 3.154 -1.31 -0.34", "Hf15 -1.861 2.770 0.280 +2.60 -0.32", "O16 2.288 1.397 1.647 -1.31 -1.01", "Hf17 -3.997 0.154 -0.117 +2.57 -0.55", "O18 -3.667 -1.374 1.307 -1.36 -0.62", "O19 -5.318 1.647 0.551 -1.30 -0.59", "Hf20 -4.599 2.343 2.480 +2.63 -0.57", "Hf21 -4.541 -2.862 2.466 +2.64 -0.54"]}, "references": {"Al_Hf(-1)": "One Al lies on a 7-fold site of Hf, with 6 O at 1.85 to 2.12 Å.", "Cu_Hf(-3)": "One Cu lies 0.73 Å from a 7-fold site of Hf, with 4 O at 1.96 to 2.48 Å."}, "primitive_cell_Å": ["5.1136 0.0000 -0.0068", "0.0000 5.1816 0.0000", "-0.8647 0.0000 5.2237"], "supercell_matrix": [[-1, 2, -1], [1, 2, 1], [2, -1, -1]], "nearest_image_Å": 12.4}, "run_times": ["r²SCAN relaxation in VASP, with core levels and a triplet's single point, 3 runs (144 to 145 atoms): 862 to 3,014 s each on 16 vCPUs (AMD EPYC, Intel Xeon).", "r²SCAN relaxation of the perfect cell in VASP, with core levels (144 atoms): 401 s on 16 vCPUs (AMD EPYC).", "r²SCAN single point in VASP, and its Bader charges in critic2, 4 runs (144 to 145 atoms): 417 to 554 s each on 16 vCPUs (AMD EPYC, Intel Xeon).", "r²SCAN single points without a core hole and with each, in VASP, from a semilocal warm-up, 4 runs (144 to 145 atoms): 305 to 2,557 s each on 16 vCPUs (AMD EPYC).", "HSE06 single point without a core hole, in VASP, from a semilocal warm-up, 4 runs (144 to 145 atoms): 1,253 to 1,944 s each on 16 vCPUs (AMD EPYC, Intel Xeon).", "HSE06 single point with a core hole, in VASP, from a semilocal warm-up, 7 runs (144 to 145 atoms): 1,078 to 2,063 s each on 16 vCPUs (AMD EPYC, Intel Xeon).", "PBEsol single points without a core hole and with each, in VASP, from a semilocal warm-up, 4 runs (144 to 145 atoms): 318 to 644 s each on 16 vCPUs (AMD EPYC, Intel Xeon).", "PBEsol single point without a core hole, in VASP, from a semilocal warm-up (144 atoms): 178 s on 16 vCPUs (AMD EPYC)."]}